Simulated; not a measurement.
{"formula": "PdSe8Cl2", "space_group": "Pbca", "property": "relaxed structure and formation energy", "method": {"name": "r²SCAN+rVV10", "program": "dft", "known_error": "On layered crystals in our tests, it missed measured formation enthalpies by 0.08 eV per atom and volumes by 1.9% on average. Its competing phases and elements may have used any of our builds. Put on one zero, their energies agreed within 0.13 meV per atom in nine of ten, but about one magnetic run in fifty ended in another state."}, "notes": ["A learned potential took the relaxation's first steps, and DFT finished it. No distortion of lower symmetry was looked for, except any that an order of spins or orbitals brings, so the crystal may be unstable against one.", "The hull is built from a list of measured and predicted phases of these elements, in the same method. Most of those were relaxed by a learned potential and then loosely by DFT, which in a few left the potential's cell as it was.", "In our tests the cohesive energies of 22 transition metals missed by 0.4 eV per atom on average, and a compound carries its elements' errors in proportion.", "A label such as Se1 counts that element's sites, in the structure's order.", "Our list of phases has no other structure of this formula, so none was compared.", "In our tests on compounds of Rh, Ir, Pd, Pt or Au with oxygen or a halogen, the gap in r²SCAN+rVV10 was typically 30 to 50% narrower than HSE06's, which may itself be too wide."], "values": {"formation_energy_eV_per_atom": -0.229, "energy_above_hull_meV_per_atom": 0, "cohesive_energy_eV_per_atom": 2.84, "band_gap_eV": 1.48, "gap_is_direct": false, "least_direct_gap_eV": 1.57, "density_g_per_cm3": 4.54, "volume_Å3_per_atom": 26.92, "magnetic_order": "none", "dimensions_of_bonding": 2, "is_polar": false, "nearest_neighbours_Å": {"Se–Se": 2.31, "Pd–Cl": 2.32}, "neighbours": {"Pd": "2 Cl at 2.32 Å and 2 Se at 2.43 Å [PdCl₂Se₂ square, angles 86 to 94°]", "Se1": "2 Se at 2.31 and 2.35 Å (103° apart)", "Se2": "2 Se at 2.31 and 2.45 Å (100° apart)", "Se3": "2 Se at 2.35 and 2.37 Å (99° apart)", "Se4": "2 Se at 2.37 and 2.45 Å and 1 Pd at 2.43 Å", "Cl": "1 Pd at 2.32 Å"}, "lowest_mixture_of_other_formulas": [{"formula": "Se", "share_of_atoms": 0.545}, {"formula": "PdSe2Cl2", "space_group": "C2/m", "share_of_atoms": 0.455, "formation_energy_eV_per_atom": -0.494, "structure_is_from": "Alexandria"}], "energy_above_that_mixture_meV_per_atom": -4}, "structure": {"cell": {"a": 8.991, "b": 13.67, "c": 9.638}, "sites": [["Pd", "4a", 0, 0, 0], ["Se", "8c", 0.0881, 0.1257, 0.3802], ["Se", "8c", 0.0893, 0.2261, 0.1873], ["Se", "8c", 0.1226, 0.5267, 0.1558], ["Se", "8c", 0.2048, 0.1155, 0.0195], ["Cl", "8c", 0.1011, 0.6107, 0.6555]], "relaxed_in": "r²SCAN+rVV10", "before_relaxation": {"source": "a calculated one from the Materials Project", "space_group": "Pbca", "cell": {"a": 9.095, "b": 14.046, "c": 9.934}, "sites": [["Pd", "4a", 0, 0, 0], ["Se", "8c", 0.0814, 0.1239, 0.3788], ["Se", "8c", 0.0899, 0.2214, 0.1919], ["Se", "8c", 0.1267, 0.5275, 0.1552], ["Se", "8c", 0.1994, 0.1143, 0.0267], ["Cl", "8c", 0.0936, 0.6066, 0.6561]]}}, "notes_on_the_results": {"notes": ["The strongest bonds, judged by their lengths, form layers, and the shortest contact between those is Se–Cl at 3.19 Å.", "The formation energy is relative to fcc Pd (ferromagnetic in r²SCAN+rVV10, unlike the real metal; the moments lower that metal by about 10 meV per Pd atom), trigonal Se and Cl₂ molecules.", "The relaxed crystal is itself among the listed phases, one from the Materials Project, and the Materials Project or the COD lists a sample in its space group.", "No moments survive from a start with parallel spins.", "The band gap is indirect, from the zone-boundary point k = (0, 0.5, 0) to a point near k = (0, 0, 0.3). The least direct gap lies at a point near k = (0.2, 0, 0.2). Here k is in the reciprocal axes of the conventional cell."]}, "run_times": {"relaxation_and_ground_state": ["The learned potential PET-MAD, first guess at the structure, which DFT may not use (44 atoms): 10 s on 4 vCPUs (AMD EPYC).", "r²SCAN+rVV10 single point (44 atoms, 8 k-points, spin-polarised): 23 s on 16 vCPUs (AMD EPYC).", "r²SCAN+rVV10 relaxation, 2 runs (44 atoms): 21 s (36 k-points, 2 steps) and 32 s (8 k-points, 11 steps) on 16 vCPUs (AMD EPYC).", "r²SCAN+rVV10 single point with band energies, 5 runs (44 atoms, 8 k-points): from 29 s (bands at 5 k-points) to 2.6 min (bands at 68 k-points) on 16 vCPUs, summing to 5.9 min.", "Together these used 1.9 vCPU-hours."]}}